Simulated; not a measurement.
{"formula": "BaMgAu4Ga2", "space_group": "R-3m", "property": "orbital make-up of the electronic states", "method": {"name": "r²SCAN, with Löwdin's projections of the states", "program": "our DFT code", "known_error": "In our tests on 61 crystals, our DFT code and VASP agreed within 0.05 eV on a centre and 1 point on a share nine times in ten, but another choice of orbitals often changes a share by 10 to 60% of itself, and typically moves a centre by 0.1 eV, or by 0.3 for an early metal's d and 0.7 for a metal's p."}, "notes": ["Our DFT code projects the states on free atoms' orbitals, made orthogonal by Löwdin's method, and our own script averages over energy, so counts and shares are approximate.", "A shell's centre is the mean energy of the middle 80% of its filled states, over all its element's atoms, and its marks are the means around their 10% and 90% points. Its count includes its share of the bonds, so a formally empty shell has one too.", "Energies are from the Fermi level, and states are counted down to −12 eV, or −17 for Ba 5p, Ga 4s and Ga 4p. A shell may have gaps between its marks, so its centre is a mean and needn't be a level. Weight in a distant band can pull a mark far out, and the centre too.", "Densities of states are of both spins, and are converged to about 5%, except beside narrow peaks and in dips. Those at the Fermi level are averaged over about 0.1 eV, so beside a steep edge they take in its tail.", "The rest of the states lies in shells that aren't named, such as most elements' outer s, or in no orbital, as between the atoms. Most metals' empty p shells aren't projected on, so their neighbours' counts and shares take in part of that weight.", "The empty d shell of Ba is projected on for the shares, and not for the counts.", "The d shell of Ba is wide enough to take in part of the neighbours' states, so its weight at the Fermi level can be too high.", "These states are calculated without spin–orbit coupling, which would split Au 5d and Ba 5p."], "values": {"filled_shells": {"Ba 5p": {"electrons_per_atom": 6.0, "centre_eV": -13.63, "lower_mark_eV": -13.8, "upper_mark_eV": -13.3}, "Au 5d": {"electrons_per_atom": 9.7, "centre_eV": -4.84, "lower_mark_eV": -6.1, "upper_mark_eV": -3.6}, "Ga 4s": {"electrons_per_atom": 1.5, "centre_eV": -6.18, "lower_mark_eV": -8.8, "upper_mark_eV": -1.2}, "Ga 4p": {"electrons_per_atom": 2.6, "centre_eV": -3.3, "lower_mark_eV": -6.9, "upper_mark_eV": -0.4}}, "states_at_the_fermi_level_per_eV_per_atom": 0.39, "mean_states_per_eV_per_atom_in_ranges_from_the_fermi_level": {"−1.5 to 0 eV": 0.36, "−0.3 to 0 eV": 0.41, "0 to 0.3 eV": 0.35, "0 to 1.5 eV": 0.34}, "shares_at_the_fermi_level_percent": {"Ga 4p": 39, "Ba 5d": 17, "Au 5d": 12, "Ga 4s": 7, "the rest": 26}, "states_at_the_fermi_level_per_eV_per_atom_of_its_element": {"Ba 5d": 0.53, "Au 5d": 0.09, "Ga 4s": 0.1, "Ga 4p": 0.61}}, "structure": {"cell": {"a": 4.508, "c": 29.063}, "sites": [["Ba", "3a", 0, 0, 0], ["Mg", "3b", 0, 0, 0.5], ["Au", "6c", 0, 0, 0.1377], ["Au", "6c", 0, 0, 0.4071], ["Ga", "6c", 0, 0, 0.2386]], "relaxed_in": "r²SCAN", "starting_structure": "a calculated one from the Alexandria database"}, "ground_state": {"method": "r²SCAN", "program": "our DFT code", "energy_above_hull_meV_per_atom": 110, "magnetic_order": "none"}, "notes_on_the_results": {"notes": ["Within 1.5 eV of the Fermi level the density of states, per eV and atom and averaged over about 0.1 eV, is highest (0.44) at −0.05 eV. Within 1.5 eV of the Fermi level it is lowest (0.29) at −1.25 eV."]}, "run_times": {"this_property": ["Our DFT code, r²SCAN single point with density of states, 2 runs (8 atoms, 9×9×9 k-mesh, 17×17×17 k-mesh for the density of states): 26 to 27 s each on 16 vCPUs (AMD EPYC).", "Of these, the runs added for the analysis of the shells (methods run: r²SCAN) used 6.9 vCPU-minutes.", "Of these, the runs added for the analysis of the Fermi level (methods run: r²SCAN) used 7.2 vCPU-minutes.", "A calculation may also rest on runs that weren't added for it."]}}